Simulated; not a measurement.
{"formula": "MgHfPt", "space_group": "P4/nmm", "property": "orbital make-up of the electronic states", "method": {"name": "r²SCAN, with Löwdin's projections of the states", "program": "our DFT code", "known_error": "In our tests on 61 crystals, our DFT code and VASP agreed within 0.05 eV on a centre and 1 point on a share nine times in ten, but another choice of orbitals often changes a share by 10 to 60% of itself, and typically moves a centre by 0.1 eV, or by 0.3 for an early metal's d and 0.7 for a metal's p."}, "notes": ["Our DFT code projects the states on free atoms' orbitals, made orthogonal by Löwdin's method, and our own script averages over energy, so counts and shares are approximate.", "A shell's centre is the mean energy of the middle 80% of its filled states, over all its element's atoms, and its marks are the means around their 10% and 90% points. Its count includes its share of the bonds, so a formally empty shell has one too.", "Energies are from the Fermi level, and states are counted down to −12 eV, or −17 for Hf 5d. A shell may have gaps between its marks, so its centre is a mean and needn't be a level. Weight in a distant band can pull a mark far out, and the centre too.", "Densities of states are of both spins, and are converged to about 5%, except beside narrow peaks and in dips. Those at the Fermi level are averaged over about 0.1 eV, so beside a steep edge they take in its tail.", "The rest of the states lies in shells that aren't named, such as most elements' outer s, or in no orbital, as between the atoms. Most metals' empty p shells aren't projected on, so their neighbours' counts and shares take in part of that weight.", "These states are calculated without spin–orbit coupling, which would split Hf 5d and Pt 5d."], "caution": "The crystal's structure or ground state is in some doubt; see the notes after the results.", "structure": {"origin_choice": 2, "cell": {"a": 3.906, "c": 7.406}, "sites": [["Mg", "2a", 0.75, 0.25, 0], ["Hf", "2c", 0.25, 0.25, 0.358], ["Pt", "2c", 0.25, 0.25, 0.7198]], "relaxed_in": "r²SCAN", "starting_structure": "a calculated one from the Alexandria database"}, "values": {"filled_shells": {"Hf 5d": {"electrons_per_atom": 3.0, "centre_eV": -2.82, "lower_mark_eV": -5.2, "upper_mark_eV": -0.4}, "Pt 5d": {"electrons_per_atom": 9.0, "centre_eV": -4.23, "lower_mark_eV": -5.1, "upper_mark_eV": -3.1}}, "states_at_the_fermi_level_per_eV_per_atom": 0.57, "mean_states_per_eV_per_atom_in_ranges_from_the_fermi_level": {"−1.5 to 0 eV": 0.51, "−0.3 to 0 eV": 0.51, "0 to 0.3 eV": 0.65, "0 to 1.5 eV": 0.72}, "shares_at_the_fermi_level_percent": {"Hf 5d": 56, "Pt 5d": 9, "the rest": 35}, "states_at_the_fermi_level_per_eV_per_atom_of_its_element": {"Hf 5d": 0.96, "Pt 5d": 0.15}}, "ground_state": {"method": "r²SCAN", "program": "our DFT code", "energy_above_hull_meV_per_atom": 66, "magnetic_order": "none"}, "notes_on_the_results": {"notes": ["Within 1.5 eV of the Fermi level the density of states, per eV and atom and averaged over about 0.1 eV, is highest (1.45) at +1.20 eV. It stays above half of that from +1.02 to +1.43 eV. Within 1.5 eV of the Fermi level it is lowest (0.20) at the lower end of that range.", "The remaining notes are on the crystal's structure and ground state.", "The crystal lies 66 meV per atom above another structure of this formula, one built by analogy with a form of CaPtGa, in space group Pnma."]}, "run_times": {"this_property": ["Our DFT code, r²SCAN single point with density of states (6 atoms, 405 k-points, 2,601-point k-mesh for the density of states): 51 s on 4 vCPUs (Intel Xeon)."]}}